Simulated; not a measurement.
{"formula": "CsSbH2Cl8", "space_group": "P-1", "property": "point defect", "of": {"defect": "interstitial H"}, "method": {"name": "DD-RSH-CAM supercell at one k-point, with the atoms held where r²SCAN+rVV10 left them after a search in PBEsol, and corrected for its size", "program": "VASP 6.6.1, with our DFT code for the band gap and the permittivities, and pydefect 0.10.1 for the correction"}, "notes": ["Charges from +1 to −1 were calculated, in a supercell of 48 atoms whose images lie 10.8 Å apart. There, at one mean-value k-point, away from Γ, VASP relaxed eleven defect structures with PBEsol, and then, with r²SCAN+rVV10, the best at each charge that the defect held. A relaxation stops, often at its first step in the second functional, once it is predicted to gain under 4 meV more in the first or 8 meV in the second, and that gain is counted. One that runs out of steps may have up to 50 meV left. The size correction (after Kumagai and Oba) uses a static permittivity of 4.1 to 5.5 by axis.", "VASP then ran DD-RSH-CAM on three of the defect's structures and on the perfect cell, with the atoms held. Those are the states that were stable in r²SCAN or might become so, and the hybrid hasn't tested any other charge. The valence-band top is the perfect cell's highest level, moved by r²SCAN's step from its k-point to the true top, and the gap of 5.5 eV is DD-RSH-CAM's by our DFT code. These values leave out spin–orbit coupling, which hardly changes the ground state's gap. DD-RSH-CAM's share of exact exchange falls from 100% at short range to 35% at long range, which is the inverse of the crystal's electronic permittivity, and is half way between at 0.4 Å.", "Only its likeliest places were calculated, so a lower one may have been missed. Only the nearest neighbours are listed, so longer bonds may be left out.", "The remaining notes are on the crystal's structure and ground state.", "The gap of a halide in r²SCAN+rVV10 is typically 25 to 35% too narrow, by our tests."], "caution": "Some of these results are doubtful; see the notes after them.", "structure": {"cell": {"a": 6.291, "b": 6.366, "c": 8.009, "alpha": 75.46, "beta": 82.4, "gamma": 81.78}, "sites": [["Cs", "1a", 0, 0, 0], ["Sb", "1g", 0, 0.5, 0.5], ["H", "2i", 0.3918, 0.1917, 0.2722], ["Cl", "2i", 0.1089, 0.5453, 0.7629], ["Cl", "2i", 0.2154, 0.1492, 0.5417], ["Cl", "2i", 0.3016, 0.6706, 0.3413], ["Cl", "2i", 0.4527, 0.2182, 0.1073]], "relaxed_in": "r²SCAN+rVV10", "starting_structure": "a calculated one from the Alexandria database"}, "values": {"host_band_gap_eV": 5.49, "stable_charges": [1, 0, -1], "transition_levels": [{"charges": "+1/0", "above_valence_band_eV": 3.82, "below_conduction_band_eV": 1.67}, {"charges": "0/-1", "above_valence_band_eV": 4.38, "below_conduction_band_eV": 1.11}]}, "ground_state": {"method": "r²SCAN+rVV10", "program": "our DFT code", "energy_above_hull_meV_per_atom": 10, "magnetic_order": "none"}, "notes_on_the_results": {"notes": ["As the Fermi level rises through the gap, the defect's charge goes from +1 to 0, then −1. (+1/0) lies 3.82 eV above the valence-band top and 1.67 eV below the conduction-band bottom. (0/−1) lies 4.38 eV above the valence-band top and 1.11 eV below the conduction-band bottom.", "Counting from the valence-band top, the study from r²SCAN+rVV10's energies, in HSE06's gap of 3.4 eV, has (+1/0) at 2.15 eV; (0/−1) at 2.70 eV. That puts (+1/0) 1.25 eV and (0/−1) 0.70 eV below HSE06's conduction-band bottom.", "At a charge of +1, it has 1 Cl at 1.42 Å. At a charge of 0, with one unpaired electron and 91% of the atoms' spin on one Sb and four Cl, it has 1 Cl at 1.31 Å. At a charge of −1, it has 2 Cl at 1.44 to 1.73 Å.", "At a charge of −1, DD-RSH-CAM leaves a force of 1.1 eV/Å, net of any in the perfect cell, on an atom, so that state might gain up to some tenths of an eV by relaxing.", "In the study in r²SCAN, the last electron at a charge of −1 is bound hardly more deeply, if at all, than one that traps itself in the perfect crystal, which gains 0.70 eV with its self-interaction avoided. So it may belong or pass to the host, and that charge may not be stable."], "on_the_method": {"known_error": "This sort of defect wasn't checked systematically, but donors' levels deeper than 0.1 eV were 0.4 eV from measured ones on average, and anion vacancies' 0.2 eV."}}, "run_times": {"this_property": ["Our DFT code, r²SCAN DFPT permittivity and Born charges with their ground state (12 atoms, 60 k-points, further k-points of its own for the field's response): 13 s on 16 vCPUs (AMD EPYC).", "Our DFT code, RPA@r²SCAN dielectric matrix at one q-point with its ground state (12 atoms, 2 k-points, 1,275 empty bands, 150 eV screening cutoff): 43 s on 16 vCPUs (Intel Xeon).", "Our DFT code, DD-RSH-CAM single point (12 atoms, 45 k-points): 2.8 min on 16 vCPUs (Intel Xeon).", "Our DFT code, DD-RSH-CAM's screened stand-in single point with band energies (12 atoms, 45 k-points, bands at 6 k-points): 6.4 min on 16 vCPUs (Intel Xeon).", "Our DFT code, r²SCAN single point (12 atoms, 45 k-points): 7 s on 4 vCPUs (AMD EPYC).", "Our DFT code, r²SCAN single point (12 atoms, 144 k-points): 7 s on 16 vCPUs (AMD EPYC).", "Our DFT code, r²SCAN single point with band energies, 2 runs (12 atoms, 45 k-points): 6 s (bands at 145 k-points) and 8 s (bands at 67 k-points) on 16 vCPUs.", "Our DFT code, r²SCAN single point with band energies, 2 runs (12 atoms): 24 s (45 k-points, bands at 30 k-points) and 31 s (75 k-points, bands at 4 k-points) on 4 vCPUs (Intel Xeon).", "Our DFT code, HSE06 single point with band energies (12 atoms, 45 k-points, bands at 6 k-points): 2.8 min on 16 vCPUs (Intel Xeon).", "Our DFT code, r²SCAN DFPT Γ-point phonons, permittivity and Born charges with their ground state (12 atoms, 60 k-points, further k-points of its own for the field's response): 40 s on 16 vCPUs (AMD EPYC).", "pydefect, finite-size charge corrections, 13 runs: 2 to 3 s each on 4 vCPUs (AMD EPYC), summing to 33 s.", "Its runs, timed or not, include those on the perfect crystal, and the semilocal search for the defect's structures."]}}